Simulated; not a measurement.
{"formula": "K2Y2USe6", "space_group": "C2/m", "property": "effective masses", "method": {"name": "r²SCAN+rVV10 without spin–orbit coupling or phonons, as the bare bands' conductivity masses, averaged over each edge's carriers at 300 K", "program": "The DFT code and BoltzTraP2 26.3.1"}, "notes": ["A carrier's mass is the harmonic mean over directions.", "The distance to the next band is the least at one k-point, among the states within 0.1 eV of the edge.", "The masses are averaged over magnetic domains.", "The moments are held in their order, which a real crystal may have lost at 300 K. Another order, even of nearly the same energy, can halve or double a heavy mass.", "Values are capped at 50 mₑ. A heavier mass is only rough, and the interpolation's noise can make it far too light.", "In reality an actinide's 5f bands are much changed by spin–orbit coupling and by correlation, which are left out, so the figures for any edge that is made of them are only a rough guide.", "The remaining notes are on the crystal's structure and ground state.", "A partly filled 5f shell has several states in r²SCAN, and a calculation can end in one that is up to 0.1 eV per atom above the lowest, with another gap and another ranking of the magnetic orders.", "The ground state's moments on uranium are the spins alone, without the orbital moments that spin–orbit coupling brings. The real moments on uranium, and their order, may be quite different, or they may vanish.", "r²SCAN puts the filled 5f levels of uranium too high and the empty ones too low, so the real gap may be much wider than r²SCAN's.", "With spin–orbit coupling a gap in r²SCAN+rVV10 is usually too narrow, so it needn't be nearer the real one than the gap without.", "r²SCAN+rVV10 can choose the wrong magnetic order, or give one to a crystal that really has none."], "caution": "Some of these results are doubtful; see the notes after them.", "values": {"electron_mass_mₑ": 20, "electron_masses_by_direction_mₑ": {"along a": 12, "along b": 16, "normal to the ab plane": "over 50"}, "electron_density_of_states_mass_mₑ": 11, "effective_density_of_conduction_states_at_300_K_per_cm3": 9e+20, "distance_to_the_next_conduction_band_of_its_spin_eV": 0.14, "hole_mass_mₑ": 14, "hole_masses_by_direction_mₑ": {"along b": 9.0, "along a": 11, "normal to the ab plane": "over 50"}, "hole_density_of_states_mass_mₑ": 8.1, "effective_density_of_valence_states_at_300_K_per_cm3": 5.8e+20, "distance_to_the_next_valence_band_of_its_spin_eV": 0.0}, "structure": {"cell": {"a": 7.182, "b": 12.469, "c": 8.032, "beta": 107.54}, "sites": [["K", "4g", 0, 0.1678, 0], ["Y", "4h", 0, 0.3332, 0.5], ["U", "2c", 0, 0, 0.5], ["Se", "4i", 0.2618, 0, 0.296], ["Se", "8j", 0.2338, 0.1658, 0.7046]], "relaxed_in": "r²SCAN+rVV10", "starting_structure": "a calculated one from the Alexandria database"}, "ground_state": {"method": "r²SCAN+rVV10", "program": "dft", "energy_above_hull_meV_per_atom": 11, "magnetic_order": "antiferromagnetic"}, "notes_on_the_results": {"notes": ["Electrons: 12.2 mₑ along a, 16.1 along b and 120 normal to the ab plane, with a harmonic mean of 19.8. Their density-of-states mass, with all bands and valleys, is 10.8 mₑ. At the edge's own wavevector, the next band of its spin lies 0.22 eV higher. Among the states within 0.1 eV of the edge, that vertical distance falls to about 0.14 eV.", "Holes: 8.99 mₑ along b, 11.1 along a and 150 normal to the ab plane, with a harmonic mean of 14.4. Their density-of-states mass, with all bands and valleys, is 8.13 mₑ. At the edge's own wavevector, the next band of its spin lies 0.06 eV lower. Among the states within 0.1 eV of the edge, that vertical distance falls to zero.", "The gap of these bands, 0.92 eV, is well under HSE06's, 2.54, so their edges may be other states than the real ones, or have other shapes.", "The magnetic cell is twice as large as the crystal's primitive cell. That folds the bands, so the next band can be the same one, brought from another wavevector.", "The remaining notes are on the crystal's structure and ground state.", "In its magnetic order, a distortion strains the crystal by up to 0.3%, which is averaged out in the structure that is given.", "The ground state's band edges weren't searched for again with spin–orbit coupling, so its gap with that may be too wide."], "on_the_method": {"known_error": "We have no test on magnets or on bands as narrow as its electrons' and holes', whose masses depend strongly on the functional, and whose real carriers often hop as small polarons."}}, "run_times": {"this_property": ["r²SCAN+rVV10 single point with band energies, 6 runs (22 atoms, 72 k-points, spin-polarised): from 3.4 min (bands at 1 k-point) to 7.2 min (bands at 320 k-points) on 16 vCPUs (Intel Xeon), summing to 34 min.", "BoltzTraP2, band interpolation and Boltzmann transport (22 atoms, 10 bands, 312 irreducible k-points): 4 s on 4 vCPUs (Intel Xeon).", "Together these used 9.2 vCPU-hours."]}}